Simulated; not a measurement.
{"formula": "NaCuMnTe3", "space_group": "P2_1/m", "property": "relaxed structure and formation energy", "method": {"name": "r²SCAN+rVV10", "program": "dft"}, "notes": ["A learned potential took the relaxation's first steps, and DFT finished it. No distortion of lower symmetry was looked for, except any that an order of spins or orbitals brings, so the crystal may be unstable against one.", "The values with spin–orbit coupling rest on a further run, with no atom moved and the spins started along c. All the others leave it out.", "The hull is built from a list of measured and predicted phases of these elements, in the same method. Most of those were relaxed by a learned potential and then loosely by DFT, which in a few left the potential's cell as it was.", "In our tests the cohesive energies of 22 transition metals missed by 0.4 eV per atom on average, and a compound carries its elements' errors in proportion.", "The states at the Fermi level are averaged over about 0.1 eV.", "A label such as Te1 counts that element's sites, in the structure's order.", "The formation energy is relative to bcc Na, fcc Cu, antiferromagnetic δ-Mn (lower in r²SCAN+rVV10 than its usual form) and trigonal Te.", "Our list of phases has no other structure of this formula, so none was compared.", "r²SCAN+rVV10 can give a metal moments that are too large, or that the real one lacks, and can choose the wrong order."], "structure": {"cell": {"a": 8.413, "b": 3.994, "c": 9.321, "beta": 105.52}, "sites": [["Na", "2e", 0.197, 0.25, 0.2587], ["Cu", "2e", 0.0683, 0.25, 0.5827], ["Mn", "2e", 0.6763, 0.25, 0.1554], ["Te", "2e", 0.111, 0.25, 0.8744], ["Te", "2e", 0.5535, 0.25, 0.85], ["Te", "2e", 0.7496, 0.25, 0.4602]], "relaxed_in": "r²SCAN+rVV10", "before_relaxation": {"source": "a calculated one from the Alexandria database", "space_group": "P2_1/m", "cell": {"a": 8.507, "b": 3.983, "c": 9.544, "beta": 108.03}, "sites": [["Na", "2e", 0.2118, 0.25, 0.2653], ["Cu", "2e", 0.0715, 0.25, 0.5896], ["Mn", "2e", 0.6856, 0.25, 0.16], ["Te", "2e", 0.1097, 0.25, 0.8752], ["Te", "2e", 0.5459, 0.25, 0.8596], ["Te", "2e", 0.7464, 0.25, 0.4551]]}}, "values": {"formation_energy_eV_per_atom": -0.489, "energy_above_hull_meV_per_atom": 29, "cohesive_energy_eV_per_atom": 3.2, "band_gap_eV": 0.0, "states_at_fermi_level_per_eV_per_atom": 0.35, "unenhanced_sommerfeld_coefficient_mJ_per_K2_per_mol_of_atoms": 0.82, "density_g_per_cm3": 5.77, "volume_Å3_per_atom": 25.15, "magnetic_order": "ferromagnetic", "kind_of_order_is_decided_in_this_method": true, "net_moment_μB_per_formula_unit": 3.29, "formation_energy_with_spin_orbit_eV_per_atom": -0.489, "band_gap_with_spin_orbit_eV": 0.0, "states_at_fermi_level_with_spin_orbit_per_eV_per_atom": 0.35, "dimensions_of_bonding": 3, "is_polar": false, "nearest_neighbours_Å": {"Cu–Cu": 2.6, "Cu–Te": 2.61, "Mn–Te": 2.74, "Na–Te": 3.23}, "neighbours": {"Na": "7 Te at 3.23 to 3.46 Å and 1 Cu at 3.47 Å", "Cu": "2 Cu at 2.60 Å and 4 Te (2 at 2.61, 1 at 2.62 and 1 at 2.65 Å) [CuTe₄ tetrahedron, angles 100 to 120°]", "Mn": "6 Te (3 at 2.74, 1 at 2.76 and 2 at 2.77 Å) [MnTe₆ octahedron, angles 85 to 98°]", "Te1": "1 Cu at 2.65 Å, 2 Mn at 2.74 Å and 3 Na (2 at 3.24 and 1 at 3.46 Å)", "Te2": "3 Mn (1 at 2.76 and 2 at 2.77 Å) and 2 Na at 3.25 Å", "Te3": "3 Cu (2 at 2.61 and 1 at 2.62 Å), 1 Mn at 2.74 Å and 2 Na at 3.23 Å"}, "shortest_distances_of_other_pairs_Å": {"Cu–Mn": 3.43, "Na–Na": 3.99, "Mn–Mn": 3.99}, "lowest_mixture_of_other_formulas": [{"formula": "Na2MnTe2", "space_group": "Ibam", "share_of_atoms": 0.357, "formation_energy_eV_per_atom": -0.93, "structure_is_by_analogy": true}, {"formula": "CuMn2Te4", "space_group": "Fd-3m", "share_of_atoms": 0.333, "formation_energy_eV_per_atom": -0.376, "structure_is_by_analogy": true}, {"formula": "Cu5Te4", "space_group": "Pmm2", "share_of_atoms": 0.214, "formation_energy_eV_per_atom": -0.076, "structure_is_from": "our own calculations"}, {"formula": "NaTe3", "space_group": "P-3c1", "share_of_atoms": 0.095, "formation_energy_eV_per_atom": -0.471, "structure_is_from": "the Materials Project"}], "energy_above_that_mixture_meV_per_atom": 29}, "notes_on_the_results": {"notes": ["Through its 7 Te, Na shares faces with 2 Na, edges with 2 Na, 3 Cu and 4 Mn, and corners with 3 Cu and 6 Mn. Through its 4 Te, Cu shares edges with 3 Na, 2 Cu and 2 Mn, and corners with 3 Na, 2 Cu (Cu–Te–Cu 100°) and 1 Mn. Through its 6 Te, Mn shares edges with 4 Na, 2 Cu and 4 Mn, and corners with 6 Na and 1 Cu."], "on_the_method": {"known_error": "On compounds with a large volume per atom in our tests, it missed measured formation enthalpies by 0.06 eV per atom and volumes by 1.7% on average. Its competing phases and elements may have used any of our builds. Put on one zero, their energies agreed within 0.13 meV per atom in nine of ten, but about one magnetic run in fifty ended in another state."}}, "run_times": {"relaxation_and_ground_state": ["The learned potential PET-OMat, first guess at the structure, which DFT may not use (12 atoms): 11 s on 4 vCPUs (AMD EPYC).", "r²SCAN+rVV10 single point (12 atoms, 36 k-points, spin-polarised): 20 s on 4 vCPUs (Intel Xeon).", "r²SCAN+rVV10 single point, 16 runs (spin-polarised): from 7 s (12 atoms, 168 k-points, light settings) to 97 s (24 atoms, 160 k-points) on 16 vCPUs, summing to 11 min.", "r²SCAN+rVV10 relaxation, 2 runs (spin-polarised): 19 s (12 atoms, 144 k-points, 6 steps) and 25 s (24 atoms, 80 k-points, 5 steps) on 16 vCPUs (AMD EPYC).", "r²SCAN+rVV10 single point with band energies (12 atoms, 320 k-points, bands at 213 k-points, spin-polarised): 26 s on 16 vCPUs (AMD EPYC).", "r²SCAN+rVV10 single point with density of states (12 atoms, 70 k-points, 560-point k-mesh for the density of states, spin-polarised): 54 s on 16 vCPUs (Intel Xeon).", "r²SCAN+rVV10+SOC single point with density of states (12 atoms, 70 k-points, 560-point k-mesh for the density of states): 2.8 min on 16 vCPUs (Intel Xeon).", "Together these used 4.3 vCPU-hours."]}}